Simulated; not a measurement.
{"material": "amorphous SiO₂/largely crystalline HfO₂ with an oxide layer of 50% Li and 50% Sn, at 3.6×10¹⁴ cations/cm²", "family": "thinner and thicker dipole layers between amorphous silica and largely crystalline hafnia", "design": {"dopant": "Sn", "codopant": "Li", "share": 50, "cations": 4}, "added_cations_1e14_per_cm2": {"Li": 1.81, "Sn": 1.81}, "method": "Learned potentials made this structure. NEP89 quenched the two films, and PET-MAD relaxed them, and then, with every mass set to 25 u, melted the middle of the stack at 5000 K, held it at 3200 K for 4.5 ps, cooled it to 1400 K in 9 ps and then to 100 K, and relaxed it. r²SCAN at 500 eV (PAW, Γ point, dipole correction) then relaxed it for up to 12 steps, towards 0.12 eV/Å. Atoms tagged 0 stayed where the potentials put them, and those tagged 2 moved as one body. The undoped stacks' and crystalline oxides' values were calculated beforehand in the DFT code, with the same PAW files. A threshold shift is the vacuum step of a blank, which is the same stack with a layer of HfO₂, less this stack's. The blank's layer has as many cations as this one. What HSE06 adds to the blank is taken from a blank with eight. No cell was tested for whether bonds still join the silica to the hafnia.", "check_against_measurements": "At this dose the method failed its check. With La, Al and Y, mean shifts from the blank were 0.165 V off, where predicting no shift gives 0.166, though the three came out in the measured order. From the stack with no layer, which wasn't the check's zero, they were 0.05 V off. The measured values were interpolated or scaled from other doses, and the other elements and quantities are unchecked at this one. No measured shift was compared for Li. No measured shift was compared for Sn.", "limits": "There is no silicon channel, gate metal or fixed charge, and the layer was put at the interface by hand. The potentials have no explicit long-range electrostatics. PET-MAD's energies favour large dipoles more than r²SCAN's do, so it probably exaggerates differences between layers. The slab's free faces can set its gap. The melt's height is fixed by an assumed volume for each oxide, which the added thickness mostly repeats.", "note": "This is one small glass. Its step scatters from glass to glass by 0.6 to 1.2 V, depending on the layer, so only the mean of many is a prediction. A state's shares are as the DFT code divides it among the atoms, and another division would give other shares.", "zero_of_the_shifts": "The blank only adds HfO₂ to HfO₂, which should shift nothing, yet its vacuum step lies 0.21 ± 0.05 V from that of the stack with no layer, for an unknown cause. So the zero of these shifts is unsure by about that much, and those from the blank were mostly more negative than the measured ones.", "threshold_shift_of_all_cells_V": {"mean": -0.306, "standard_error": 0.077, "cells": 124, "mean_from_the_stack_with_no_layer": -0.094}, "r2SCAN": {"vacuum_step_hafnia_less_silica_eV": -1.12, "slab_gap_eV": 2.119, "highest_filled_state_shares": {"O": 0.95, "Si": 0.0, "Hf": 0.05, "Sn": 0.0, "Li": 0.0}, "lowest_empty_state_shares": {"O": 0.53, "Si": 0.05, "Hf": 0.01, "Sn": 0.4, "Li": 0.0}, "threshold_shift_V": 0.457, "largest_force_left_eV_per_angstrom": 0.421, "dopants": {"Li": {"effective_coordination_number": 3.48, "oxygen_bond_angstrom": 2.002, "share_of_its_oxygens_on_Si": 0.29, "share_of_its_oxygens_on_Hf": 1.0}, "Sn": {"effective_coordination_number": 3.78, "oxygen_bond_angstrom": 1.969, "share_of_its_oxygens_on_Si": 0.71, "share_of_its_oxygens_on_Hf": 0.29}}, "Si_O_Si_bridges": 40, "oxygens_on_one_Si": 16, "O_O_bonds": 0}, "structure_from_the_learned_potentials": {"cell_angstrom": [10.5, 10.5, 27.0], "elements": "O Si Si O Si Si O O O O O O O O Si Si O Si O O Si O Si O O O O O O O O O Si Si Si Si O Si O O O O O O O O O Si Si Si O O Si O Si Si Si O O Si O Si O O O O O O O O Si O O O O Hf O Hf Hf O O Hf O O Hf O O O O O O O O O Hf O O O O Hf Hf O Hf Hf Hf O O Hf O Hf O O Hf Hf Hf O Hf O Hf Hf O Hf O O O O O O O O O O O O Hf O O Hf O O Hf Hf O O Sn Sn O O O Li O Li O", "tags": "001111010100100111101010100001111000001110011111100001000101111000001001212112212111211222221112121212211222212222211212111111122121111222211212111111111", "positions_angstrom": [[3.792, 8.636, 7.579], [7.759, 6.128, 5.846], [9.657, 1.099, 9.344], [9.375, 3.486, 11.864], [0.073, 8.68, 8.894], [8.518, 2.074, 11.903], [2.529, 9.743, 5.65], [4.271, 4.959, 9.774], [0.84, 8.974, 7.453], [9.595, 7.39, 8.828], [9.82, 1.981, 7.982], [0.315, 0.647, 5.962], [8.436, 1.636, 10.277], [5.934, 2.507, 5.556], [5.158, 8.145, 8.32], [5.559, 8.79, 13.577], [10.146, 6.063, 11.669], [3.208, 1.099, 8.986], [5.319, 9.834, 14.814], [5.305, 6.587, 7.938], [1.452, 2.621, 10.576], [7.894, 6.068, 7.457], [5.232, 4.06, 10.776], [7.062, 10.428, 5.51], [8.889, 4.954, 9.725], [6.581, 5.103, 5.398], [7.075, 1.338, 7.708], [5.059, 8.904, 5.273], [7.426, 7.683, 5.437], [5.132, 8.427, 9.899], [0.526, 1.384, 10.127], [6.071, 3.021, 9.803], [9.969, 4.64, 10.933], [0.003, 4.905, 5.985], [1.467, 10.311, 6.735], [2.9, 5.617, 5.779], [6.392, 8.9, 7.578], [5.436, 4.038, 5.863], [4.555, 3.292, 12.018], [1.138, 8.373, 10.079], [6.06, 0.381, 10.156], [0.161, 3.307, 5.832], [8.515, 2.015, 5.659], [6.024, 5.183, 11.737], [9.293, 0.906, 12.66], [0.858, 4.104, 10.286], [2.811, 2.479, 9.728], [8.14, 5.179, 15.284], [6.072, 1.577, 9.021], [7.073, 1.446, 6.089], [10.377, 5.223, 7.584], [4.625, 1.343, 8.287], [3.629, 8.592, 5.943], [2.076, 10.492, 13.62], [6.535, 8.962, 5.939], [9.963, 1.967, 6.362], [4.356, 5.309, 8.203], [1.618, 2.311, 12.116], [9.2, 5.596, 5.264], [1.478, 2.894, 13.594], [3.451, 10.444, 10.124], [4.886, 9.868, 10.663], [9.617, 9.994, 9.107], [1.372, 5.433, 5.311], [4.016, 4.548, 5.192], [2.956, 5.472, 7.404], [5.168, 4.098, 7.478], [2.117, 0.875, 7.808], [2.835, 2.424, 14.314], [3.246, 7.139, 5.371], [9.157, 5.873, 8.437], [7.148, 2.474, 12.628], [4.258, 7.568, 21.808], [4.195, 4.79, 14.507], [0.761, 10.382, 21.763], [6.058, 5.155, 17.62], [4.444, 4.02, 17.836], [0.76, 3.762, 20.273], [4.261, 9.014, 20.286], [0.324, 6.673, 17.78], [6.012, 5.177, 19.792], [3.773, 3.382, 15.955], [0.453, 3.851, 18.149], [0.777, 9.24, 18.076], [4.259, 3.762, 20.275], [0.508, 7.042, 15.037], [6.715, 4.505, 15.752], [6.012, 10.427, 19.802], [0.759, 5.128, 21.748], [7.758, 10.382, 21.762], [7.762, 5.129, 21.748], [2.51, 5.176, 19.792], [8.49, 6.474, 16.275], [5.186, 2.26, 14.81], [2.527, 10.364, 17.658], [7.757, 2.324, 21.804], [8.532, 8.981, 17.711], [7.757, 7.569, 21.807], [7.034, 8.28, 13.204], [6.009, 6.424, 21.378], [4.372, 8.061, 16.267], [4.258, 2.322, 21.806], [0.76, 9.016, 20.288], [2.054, 5.877, 14.716], [0.207, 2.718, 16.413], [2.51, 2.648, 19.991], [9.51, 7.901, 19.997], [7.76, 9.015, 20.287], [9.508, 10.428, 19.807], [5.834, 3.645, 13.588], [6.009, 7.901, 19.995], [2.509, 10.428, 19.804], [9.509, 6.423, 21.378], [9.508, 1.181, 21.387], [2.509, 6.424, 21.378], [9.422, 4.289, 15.82], [10.009, 7.952, 16.506], [0.76, 2.324, 21.803], [9.639, 0.133, 17.676], [6.009, 1.177, 21.385], [3.465, 1.386, 16.623], [0.121, 10.43, 13.788], [2.459, 6.779, 12.856], [7.775, 4.312, 18.23], [3.028, 6.674, 16.365], [2.859, 9.497, 15.89], [1.192, 4.451, 13.564], [9.509, 2.649, 19.993], [4.264, 10.38, 21.76], [4.716, 7.544, 14.194], [4.261, 5.128, 21.749], [0.959, 1.224, 17.523], [4.08, 9.096, 18.131], [7.841, 5.341, 13.718], [3.645, 0.553, 14.728], [9.51, 5.176, 19.791], [6.008, 2.649, 19.992], [7.758, 3.763, 20.274], [2.51, 7.902, 19.996], [1.92, 4.156, 16.068], [9.566, 5.192, 17.765], [2.51, 1.179, 21.386], [5.759, 6.987, 17.193], [0.76, 7.568, 21.807], [7.652, 6.655, 12.087], [0.974, 7.541, 11.882], [10.314, 8.779, 12.769], [10.109, 9.866, 15.68], [4.881, 9.56, 12.25], [4.28, 6.165, 12.977], [9.02, 1.808, 16.915], [2.14, 5.868, 17.908], [0.361, 2.061, 14.483]]}, "structure_after_r2SCAN": {"cell_angstrom": [10.5, 10.5, 27.0], "elements": "O Si Si O Si Si O O O O O O O O Si Si O Si O O Si O Si O O O O O O O O O Si Si Si Si O Si O O O O O O O O O Si Si Si O O Si O Si Si Si O O Si O Si O O O O O O O O Si O O O O Hf O Hf Hf O O Hf O O Hf O O O O O O O O O Hf O O O O Hf Hf O Hf Hf Hf O O Hf O Hf O O Hf Hf Hf O Hf O Hf Hf O Hf O O O O O O O O O O O O Hf O O Hf O O Hf Hf O O Sn Sn O O O Li O Li O", "tags": "001111010100100111101010100001111000001110011111100001000101111000001001212112212111211222221112121212211222212222211212111111122121111222211212111111111", "positions_angstrom": [[3.792, 8.636, 7.579], [7.759, 6.128, 5.846], [9.628, 1.102, 9.323], [9.268, 3.381, 11.828], [0.085, 8.671, 8.9], [8.392, 1.969, 11.816], [2.529, 9.743, 5.65], [4.356, 5.043, 9.789], [0.84, 8.974, 7.453], [9.584, 7.379, 8.886], [9.82, 1.981, 7.982], [0.315, 0.647, 5.962], [8.335, 1.604, 10.18], [5.934, 2.507, 5.556], [5.158, 8.145, 8.32], [5.466, 8.545, 13.364], [9.751, 6.056, 11.662], [3.196, 1.163, 8.961], [5.209, 9.449, 14.716], [5.305, 6.587, 7.938], [1.45, 2.686, 10.527], [7.894, 6.068, 7.457], [5.599, 4.389, 10.655], [7.062, 10.428, 5.51], [8.898, 4.841, 9.632], [6.581, 5.103, 5.398], [7.075, 1.338, 7.708], [5.059, 8.904, 5.273], [7.426, 7.683, 5.437], [5.097, 8.479, 9.889], [0.44, 1.499, 10.149], [6.123, 3.076, 9.802], [9.839, 4.549, 10.916], [0.003, 4.905, 5.985], [1.467, 10.311, 6.735], [2.9, 5.617, 5.779], [6.392, 8.9, 7.578], [5.436, 4.038, 5.863], [4.971, 4.062, 12.097], [1.11, 8.319, 10.132], [5.995, 0.442, 10.201], [0.161, 3.307, 5.832], [8.515, 2.015, 5.659], [6.7, 5.609, 10.923], [9.146, 0.742, 12.494], [0.838, 4.2, 10.442], [2.754, 2.585, 9.6], [8.121, 5.058, 15.201], [6.077, 1.615, 9.026], [7.073, 1.446, 6.089], [10.377, 5.223, 7.584], [4.625, 1.343, 8.287], [3.629, 8.592, 5.943], [1.834, 10.197, 13.454], [6.535, 8.962, 5.939], [9.963, 1.967, 6.362], [4.356, 5.309, 8.203], [1.819, 2.241, 11.999], [9.2, 5.596, 5.264], [1.418, 2.689, 13.477], [3.39, 10.529, 10.129], [4.814, 9.909, 10.638], [9.654, 9.992, 9.136], [1.372, 5.433, 5.311], [4.016, 4.548, 5.192], [2.956, 5.472, 7.404], [5.168, 4.098, 7.478], [2.117, 0.875, 7.808], [2.71, 2.127, 14.25], [3.246, 7.139, 5.371], [9.157, 5.873, 8.437], [7.055, 2.365, 12.589], [4.122, 7.341, 21.65], [4.19, 4.433, 14.635], [0.625, 10.155, 21.605], [5.931, 4.861, 17.49], [4.33, 3.728, 17.735], [0.624, 3.535, 20.115], [4.125, 8.787, 20.128], [0.256, 6.439, 17.616], [5.877, 4.95, 19.634], [3.536, 3.069, 15.945], [0.284, 3.566, 17.989], [0.596, 9.004, 17.893], [4.124, 3.534, 20.118], [0.136, 6.858, 14.857], [6.739, 4.246, 15.556], [5.876, 10.2, 19.644], [0.624, 4.901, 21.59], [7.622, 10.155, 21.605], [7.626, 4.902, 21.59], [2.375, 4.949, 19.634], [8.333, 6.277, 16.273], [5.056, 1.866, 14.728], [2.373, 10.085, 17.494], [7.622, 2.097, 21.646], [8.374, 8.809, 17.559], [7.622, 7.342, 21.649], [6.98, 8.284, 12.736], [5.873, 6.197, 21.22], [4.291, 7.827, 16.11], [4.122, 2.095, 21.648], [0.624, 8.789, 20.131], [1.681, 5.706, 14.736], [0.05, 2.491, 16.244], [2.375, 2.42, 19.833], [9.374, 7.674, 19.839], [7.624, 8.788, 20.129], [9.373, 10.201, 19.649], [5.803, 3.37, 13.816], [5.873, 7.674, 19.838], [2.374, 10.201, 19.646], [9.373, 6.196, 21.22], [9.372, 0.954, 21.23], [2.374, 6.197, 21.22], [9.403, 4.157, 15.629], [9.851, 7.811, 16.488], [0.624, 2.097, 21.645], [9.456, -0.01, 17.556], [5.874, 0.95, 21.227], [3.355, 1.054, 16.488], [-0.108, 10.254, 13.679], [2.234, 6.656, 12.907], [7.662, 4.061, 18.054], [2.862, 6.501, 16.166], [2.721, 9.23, 15.697], [1.114, 4.248, 13.429], [9.373, 2.422, 19.835], [4.128, 10.153, 21.602], [4.823, 7.169, 13.868], [4.125, 4.901, 21.591], [0.809, 0.969, 17.294], [3.939, 8.798, 17.929], [7.849, 5.375, 13.65], [3.507, 0.232, 14.555], [9.375, 4.949, 19.633], [5.872, 2.422, 19.834], [7.623, 3.536, 20.116], [2.375, 7.675, 19.838], [1.738, 3.9, 15.938], [9.474, 4.973, 17.659], [2.374, 0.952, 21.228], [5.614, 6.675, 17.002], [0.624, 7.341, 21.649], [7.831, 6.635, 12.176], [0.839, 7.528, 11.927], [9.88, 8.547, 12.661], [9.934, 9.681, 15.545], [4.738, 9.552, 12.234], [4.034, 5.683, 12.956], [8.842, 1.625, 16.713], [2.108, 6.051, 17.985], [0.229, 1.855, 14.269]]}, "run_times": ["melt and quench of 2 cells with the learned potential PET-MAD, 64 runs (153 atoms): 2,410 to 6,810 s each on 4 vCPUs (AMD EPYC, Intel Xeon).", "r²SCAN relaxation, 128 runs (153 atoms): 100 to 807 s each on 16 vCPUs (AMD EPYC, Intel Xeon).", "HSE06 single point, 4 runs (153 atoms): 536 to 932 s each on 16 vCPUs (AMD EPYC, Intel Xeon)."]}